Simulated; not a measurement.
{"formula": "Ca3TeSe2", "space_group": "Immm", "property": "Bader charges", "method": {"name": "r²SCAN+rVV10, with Bader's analysis of the density", "program": "our DFT code", "known_error": "In our tests on over 100 crystals, our DFT code's and VASP's mean charges of an element differed by 0.01 e in the median, and by about 0.3 e at most, in perchlorates, where our DFT code's match a calculation with all the electrons."}, "notes": ["A Bader charge is not an oxidation state: in a salt it's usually smaller, and in an alloy it also counts how the atoms share the space.", "Our own script averages the atoms' charges, and gives any maximum of the density on a bond between two like atoms of a non-metal or metalloid to those atoms.", "The values leave out spin–orbit coupling.", "The remaining notes are on the crystal's structure and ground state.", "The gap in r²SCAN+rVV10 is typically 20 to 30% too narrow, by our tests.", "With spin–orbit coupling a gap in r²SCAN+rVV10 is usually too narrow, so it needn't be nearer the real one than the gap without."], "values": {"mean_charges_e": {"Ca": 1.49, "Te": -1.45, "Se": -1.51}, "mean_basin_volumes_Å3": {"Ca": 14.1, "Te": 45.9, "Se": 39.4}}, "structure": {"cell": {"a": 4.271, "b": 6.082, "c": 12.859}, "sites": [["Ca", "2a", 0, 0, 0], ["Ca", "4i", 0, 0, 0.3222], ["Te", "2d", 0.5, 0, 0.5], ["Se", "4j", 0.5, 0, 0.1651]], "relaxed_in": "r²SCAN+rVV10", "starting_structure": "a calculated one from the Alexandria database"}, "ground_state": {"method": "r²SCAN+rVV10", "program": "our DFT code", "energy_above_hull_meV_per_atom": 25, "magnetic_order": "none"}, "run_times": {"this_property": ["Our DFT code, r²SCAN+rVV10 single point with Bader charges (6 atoms, 240 k-points): 15 s on 4 vCPUs (AMD EPYC)."]}}